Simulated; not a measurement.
{"formula": "WO3", "space_group": "Pbcn", "property": "point defect", "of": {"defect": "interstitial H"}, "method": {"name": "r²SCAN supercell at one k-point, searched from several starting structures in PBEsol, corrected for its size, and set against HSE06's band edges", "program": "VASP 6.6.1, with our DFT code for the band edges and the permittivity, and pydefect 0.10.1 for the correction", "known_error": "Hydrogen's levels were 0.07 eV from measured ones on average in eight semiconductors; formation energies were 0.5 eV off for Schottky and Frenkel pairs, nearly all in halides, and a like calculation of neutral oxygen vacancies was 0.8 eV off."}, "notes": ["Only its likeliest places were calculated, so a lower one may have been missed. Only the nearest neighbours are listed, so longer bonds may be left out. In such a compound of W, HSE06's gap may be too wide as well as too narrow, and the levels' depths err with it. The edges' error also passes into the formation energies of charged states, and of those with a shallow or localised carrier.", "The remaining notes are on the crystal's structure and ground state.", "A measured crystal that otherwise matches it is reported with a distortion to a lower symmetry, which the calculated one lacks.", "The gap in r²SCAN is typically 20 to 30% too narrow, by our tests."], "caution": "Some of these results are doubtful; see the notes after them.", "values": {"host_band_gap_eV": 2.88, "stable_charges": [1, 0], "transition_levels": [{"charges": "+1/0", "above_valence_band_eV": 2.88, "below_conduction_band_eV": 0.0, "kind": "shallow donor"}], "formation_energy_with_fermi_level_at_valence_band_top_eV": {"+1": -2.48, "0": 0.4}, "formation_energy_with_fermi_level_in_mid_gap_eV": -1.04, "growth_for_these_energies": {"favours_the_defect": "most", "chemical_potentials_from_elements_at_0_K_eV": {"H": -0.71}, "in_equilibrium_with": ["H₂ gas at 1000 K and 1 bar"]}}, "structure": {"cell": {"a": 7.338, "b": 7.769, "c": 7.58}, "sites": [["W", "8d", 0.2482, 0.2181, 0.0279], ["O", "8d", 0.0004, 0.2206, 0.9655], ["O", "8d", 0.2144, 0.2424, 0.2594], ["O", "8d", 0.2181, 0.4948, 0.0122]], "relaxed_in": "r²SCAN", "starting_structure": "a calculated one from the Materials Project"}, "ground_state": {"method": "r²SCAN", "program": "our DFT code", "energy_above_hull_meV_per_atom": 0, "magnetic_order": "none"}, "notes_on_the_results": {"notes": ["Charges from +1 to −1 were calculated, in a supercell of 64 atoms whose images lie 10.5 Å apart. There, at one mean-value k-point, away from Γ, VASP relaxed twelve defect structures with PBEsol, and then, with r²SCAN, the best at each charge that the defect held. A relaxation stops, often at its first step in the second functional, once it is predicted to gain under 4 meV more in the first or 8 meV in the second, and that gain is counted. One that runs out of steps may have up to 50 meV left. The size correction (after Kumagai and Oba) uses a static permittivity of 11 to over 200 by axis.", "Aligned by the mean electrostatic potential, HSE06's valence-band top lies 0.68 eV below r²SCAN's, and its conduction-band bottom 0.30 eV above r²SCAN's, whose gap is 1.90 eV with the supercell's settings. These values leave out spin–orbit coupling, which narrows the ground state's gap by 0.07 eV. Unless it is said below, a deep level stays put while those edges move, so its depth changes by that edge's shift.", "The level (+1/0) is shallow: no deeper state of its electron was found by a search that began in PBEsol, and a hydrogen-like model with a calculated band mass of 0.42 free-electron masses binds it by under 0.01 eV.", "At a charge of +1, it has 1 O at 1.00 Å.", "In r²SCAN the lowest state at a charge of −1 came from the proton's own structure, and lies 1.75 eV below the best from the other starting structures. From +1 to that state the H stays bonded to O, and the highest filled orbital then has its largest share, 14%, on one W.", "With the Fermi level at the valence-band top, the formation energy is 3.69 eV at a charge of −1. By these runs that charge is never stable, and in a larger cell the defect may not keep it.", "H₂ is taken as no richer than at 1000 K and 1 bar, and all else is at 0 K. Steam and hydrogen's other gaseous compounds are counted only as solids at 0 K, so in a crystal that hydrogen reduces easily the true formation energy is higher. With the Fermi level less than 2.48 eV above the valence-band top its energy is below zero, so it would form until it had pushed the Fermi level back."]}, "run_times": {"this_property": ["Our DFT code, HSE06 single point (32 atoms, 3×3×3 k-mesh): 70 s on 16 vCPUs (AMD EPYC).", "Our DFT code, r²SCAN single point with band energies (32 atoms, 54 k-points, bands at 4 k-points): 9 s on 16 vCPUs (AMD EPYC).", "Our DFT code, r²SCAN DFPT Γ-point phonons, permittivity and Born charges with their ground state (32 atoms, 36 k-points, further k-points of its own for the field's response): 3.5 min on 16 vCPUs (AMD EPYC).", "Our DFT code, r²SCAN DFPT Γ-point phonons with their ground state (32 atoms, 128 k-points): 3.9 min on 16 vCPUs (AMD EPYC).", "pydefect, finite-size charge corrections, 16 runs: 2 to 4 s each on 4 vCPUs, summing to 40 s.", "Its runs, timed or not, include those on the perfect crystal, and any on an element, but not those behind its hull of competing phases."]}}